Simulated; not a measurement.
{"formula": "YS", "space_group": "Fm-3m", "property": "relaxed structure and ground state", "method": {"name": "optB86b-vdW", "program": "VASP 6.6.1", "in_general": "The crystal is relaxed with density functional theory in VASP, a plane-wave PAW code, using optB86b-vdW, a nonlocal van der Waals functional, with spin. DFT starts from a learned potential's guess (PET-MAD or PET-OMat) where that lies near the starting structure, and from the starting structure too where the guess goes far. A few collinear magnetic orders are tried wherever a moment survives, and the relaxation keeps the starting symmetry unless such an order lowers it. All this is at 0 K, for perfectly ordered crystals, without zero-point energy, spin–orbit coupling or a Hubbard U. VASP gives the energies, forces and stresses, and our own optimiser moves the atoms and the cell, with the stress corrected for the finite cutoff."}, "values": {"volume_Å3_per_atom": 20.76, "density_g_per_cm3": 4.84, "formation_energy_eV_per_atom": -2.169, "band_gap_eV": 0.0, "magnetic_order": "none"}, "structure": {"cell": {"a": 5.497}, "sites": [["Y", "4a", 0, 0, 0], ["S", "4b", 0.5, 0.5, 0.5]], "relaxed_in": "optB86b-vdW", "starting_structure": "a measured one from the Crystallography Open Database", "before_relaxation": {"space_group": "Fm-3m", "cell": {"a": 5.487}, "sites": [["Y", "4a", 0, 0, 0], ["S", "4b", 0.5, 0.5, 0.5]]}}, "measured": ["Measured at an unlisted temperature: a = 5.487 Å (High Temperature Science 2, 398, 1970; COD 1539528). The relaxed volume is 0.6% larger."], "notes_on_the_results": {"notes": ["Relaxed YS: space group Fm-3m, 2 atoms in the primitive cell, 20.76 Å³ per atom, 4.84 g/cm³", "Neighbours: Y has 6 S at 2.75 Å [YS₆ octahedron]. S has 6 Y at 2.75 Å. The shortest Y–Y distance is 3.89 Å.", "Formation energy: −2.169 eV per atom, from hcp Y (space group P6_3/mmc) and orthorhombic S₈ (space group Fddd).", "Magnetism: no moments. No lower state came from starting with parallel spins. The first, coarse run had moments, which died in the relaxation.", "Band gap (optB86b-vdW): none, so it is a metal. The density of states at the Fermi level, averaged over about 0.1 eV, is 0.46 per eV per atom."]}, "run_times": {"this_calculation": ["VASP, optB86b-vdW single point, 3 runs (2 atoms, light settings): from 10 s (1,024 k-points) to 21 s (1,024 k-points, spin-polarised) on 16 vCPUs (AMD EPYC), summing to 49 s.", "The learned potential PET-OMat, finite-difference Hessian to precondition DFT's relaxation, 3 runs (2 atoms): 7 to 8 s each on 4 vCPUs (AMD EPYC), summing to 22 s.", "VASP, optB86b-vdW relaxation, 3 runs (2 atoms, 3 steps): from 65 s (10×10×10 k-mesh, spin-polarised) to 3.1 min (14×14×14 k-mesh) on 16 vCPUs (AMD EPYC), summing to 6.2 min.", "VASP, optB86b-vdW single point with band energies (2 atoms, 1,024 k-points, bands at 108 k-points): 39 s on 16 vCPUs (AMD EPYC).", "Together these used 2.1 vCPU-hours."]}}